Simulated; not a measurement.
{"formula": "Cu2InTeS2", "space_group": "Cc", "property": "relaxed structure and formation energy", "method": {"name": "r²SCAN", "program": "dft", "known_error": "On compounds other than oxides and halides in our tests, it missed measured formation enthalpies by 0.06 eV per atom and volumes by 1.6% on average. Its competing phases and elements may have used any of our builds. Put on one zero, their energies agreed within 0.13 meV per atom in nine of ten, but about one magnetic run in fifty ended in another state."}, "notes": ["A learned potential took the relaxation's first steps, and DFT finished it. No distortion of lower symmetry was looked for, except any that an order of spins or orbitals brings, so the crystal may be unstable against one.", "The values with spin–orbit coupling rest on a further run, with no atom moved. All the others leave it out.", "The hull is built from a list of measured and predicted phases of these elements, in the same method. Most of those were relaxed by a learned potential and then loosely by DFT, which in a few left the potential's cell as it was.", "In our tests the cohesive energies of 22 transition metals missed by 0.4 eV per atom on average, and a compound carries its elements' errors in proportion.", "The states at the Fermi level are averaged over about 0.1 eV.", "A label such as Cu1 counts that element's sites, in the structure's order.", "Our list of phases has no other structure of this formula, so none was compared."], "values": {"formation_energy_eV_per_atom": -0.426, "energy_above_hull_meV_per_atom": 31, "cohesive_energy_eV_per_atom": 3.49, "band_gap_eV": 0.0, "states_at_fermi_level_per_eV_per_atom": 0.5, "unenhanced_sommerfeld_coefficient_mJ_per_K2_per_mol_of_atoms": 1.19, "density_g_per_cm3": 5.36, "volume_Å3_per_atom": 22.4, "magnetic_order": "none", "formation_energy_with_spin_orbit_eV_per_atom": -0.425, "band_gap_with_spin_orbit_eV": 0.0, "states_at_fermi_level_with_spin_orbit_per_eV_per_atom": 0.49, "dimensions_of_bonding": 3, "is_polar": true, "nearest_neighbours_Å": {"Cu–S": 2.25, "In–S": 2.48, "Cu–Te": 2.54}, "neighbours": {"Cu1": "2 S at 2.25 and 2.30 Å (121° apart) and 2 Te at 2.54 Å [CuS₂Te₂ tetrahedron, angles 101 to 121°]", "Cu2": "3 S (1 at 2.29, 1 at 2.31 and 1 at 2.32 Å) and 1 Te at 2.57 Å [CuS₃Te tetrahedron, angles 102 to 121°]", "In": "3 S (1 at 2.48, 1 at 2.52 and 1 at 2.54 Å) and 1 Te at 2.77 Å [InS₃Te tetrahedron, angles 107 to 114°]", "Te": "3 Cu (2 at 2.54 and 1 at 2.57 Å) and 1 In at 2.77 Å", "S1": "3 Cu (1 at 2.25, 1 at 2.29 and 1 at 2.31 Å) and 1 In at 2.48 Å", "S2": "2 Cu at 2.30 and 2.32 Å and 2 In at 2.52 and 2.54 Å"}, "shortest_distances_of_other_pairs_Å": {"Cu–Cu": 3.66, "Cu–In": 3.72}, "lowest_mixture_of_other_formulas": [{"formula": "CuInS2", "space_group": "I-42d", "share_of_atoms": 0.667, "formation_energy_eV_per_atom": -0.64, "structure_is_from": "the Materials Project"}, {"formula": "CuTe", "space_group": "C2/m", "share_of_atoms": 0.333, "formation_energy_eV_per_atom": -0.091, "structure_is_from": "our own calculations"}], "energy_above_that_mixture_meV_per_atom": 31}, "structure": {"cell": {"a": 6.939, "b": 12.001, "c": 6.816, "beta": 108.71}, "sites": [["Cu", "4a", 0, 0.1018, 0], ["Cu", "4a", 0.0025, 0.2611, 0.5423], ["In", "4a", 0.0308, 0.412, 0.0274], ["Te", "4a", 0.1101, 0.0839, 0.3921], ["S", "4a", 0.1529, 0.2433, 0.8927], ["S", "4a", 0.1519, 0.4058, 0.4177]], "relaxed_in": "r²SCAN", "before_relaxation": {"source": "a calculated one from the Open Quantum Materials Database", "space_group": "Cc", "cell": {"a": 6.991, "b": 12.069, "c": 6.878, "beta": 108.88}, "sites": [["Cu", "4a", 0, 0.0998, 0], ["Cu", "4a", 0.0003, 0.2632, 0.5392], ["In", "4a", 0.0311, 0.4103, 0.0244], ["Te", "4a", 0.1098, 0.0855, 0.3914], ["S", "4a", 0.1511, 0.2409, 0.8886], ["S", "4a", 0.1521, 0.4066, 0.4155]]}}, "notes_on_the_results": {"notes": ["Through its 2 Te and 2 S, Cu1 shares corners with 7 Cu (Cu–S/Te–Cu 108 to 117°) and 5 In. Through its 1 Te and 3 S, Cu2 shares corners with 7 Cu (Cu–S/Te–Cu 108 to 122°) and 5 In. Through its 1 Te and 3 S, In shares corners with 10 Cu and 2 In (In–S–In 105°).", "The formation energy is relative to fcc Cu, tetragonal In, trigonal Te and orthorhombic S₈.", "The CuTe in the mixture lies 12 meV per atom below a measured form, which is in space group Pmmn (COD 1526237).", "No lower state came from starting with parallel or opposed spins."]}, "run_times": {"relaxation_and_ground_state": ["The learned potential PET-MAD, first guess at the structure, which DFT may not use (12 atoms): 13 s on 4 vCPUs (AMD EPYC).", "r²SCAN single point, 3 runs (12 atoms): from 25 s (36 k-points, spin-polarised) to 37 s (150 k-points, light settings) on 4 vCPUs (AMD EPYC), summing to 92 s.", "r²SCAN single point, 9 runs: from 15 s (12 atoms, 5×5×5 k-mesh, spin-polarised, light settings) to 35 s (24 atoms, 75 k-points, spin-polarised, light settings) on 16 vCPUs (AMD EPYC), summing to 3.3 min.", "r²SCAN relaxation (12 atoms, 135 k-points, 5 steps): 25 s on 16 vCPUs (AMD EPYC).", "r²SCAN single point with band energies (12 atoms, 192 k-points, bands at 244 k-points): 37 s on 16 vCPUs (AMD EPYC).", "r²SCAN single point with density of states (12 atoms, 80 k-points, 640-point k-mesh for the density of states): 23 s on 16 vCPUs (AMD EPYC).", "r²SCAN+SOC single point with density of states (12 atoms, 80 k-points, 640-point k-mesh for the density of states): 93 s on 16 vCPUs (AMD EPYC).", "Together these used 1.8 vCPU-hours."]}}